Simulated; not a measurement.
{"formula": "PdGaAl4", "space_group": "I4_1/amd", "property": "relaxed structure and formation energy", "method": {"name": "r²SCAN", "program": "dft", "known_error": "On alloys and other crystals with few anions or none in our tests, it missed measured formation enthalpies by 0.05 eV per atom and volumes by 1.5% on average. Its competing phases and elements may have used any of our builds. Put on one zero, their energies agreed within 0.13 meV per atom in nine of ten, but about one magnetic run in fifty ended in another state."}, "notes": ["A learned potential took the relaxation's first steps, and DFT finished it. No distortion of lower symmetry was looked for, except any that an order of spins or orbitals brings, so the crystal may be unstable against one.", "The hull is built from a list of measured and predicted phases of these elements, in the same method. Most of those were relaxed by a learned potential and then loosely by DFT, which in a few left the potential's cell as it was.", "In our tests the cohesive energies of 22 transition metals missed by 0.4 eV per atom on average, and a compound carries its elements' errors in proportion.", "The states at the Fermi level are averaged over about 0.1 eV.", "The formation energy is relative to fcc Pd (ferromagnetic in r²SCAN, unlike the real metal; the moments lower that metal by about 10 meV per Pd atom), α-Ga and fcc Al.", "Our list of phases has no other structure of this formula, so none was compared."], "values": {"formation_energy_eV_per_atom": -0.367, "energy_above_hull_meV_per_atom": 0, "cohesive_energy_eV_per_atom": 3.92, "band_gap_eV": 0.0, "states_at_fermi_level_per_eV_per_atom": 0.22, "unenhanced_sommerfeld_coefficient_mJ_per_K2_per_mol_of_atoms": 0.52, "density_g_per_cm3": 4.48, "volume_Å3_per_atom": 17.55, "magnetic_order": "none", "dimensions_of_bonding": 3, "is_polar": false, "nearest_neighbours_Å": {"Pd–Al": 2.54, "Ga–Al": 2.62}, "neighbours": {"Pd": "8 Al at 2.54 Å [cube]", "Ga": "8 Al at 2.62 Å [cube]", "Al": "2 Pd at 2.54 Å, 2 Ga at 2.62 Å and 6 Al at 2.84 to 3.11 Å"}, "lowest_mixture_of_other_formulas": [{"formula": "Pd8Al21", "space_group": "I4_1/a", "share_of_atoms": 0.604, "formation_energy_eV_per_atom": -0.556, "structure_is_from": "the Materials Project"}, {"formula": "Al", "share_of_atoms": 0.229}, {"formula": "Ga", "share_of_atoms": 0.167}], "energy_above_that_mixture_meV_per_atom": -31}, "structure": {"origin_choice": 2, "cell": {"a": 5.943, "c": 11.927}, "sites": [["Pd", "4a", 0, 0.75, 0.125], ["Ga", "4b", 0, 0.25, 0.375], ["Al", "16f", 0.2386, 0, 0]], "relaxed_in": "r²SCAN", "before_relaxation": {"source": "a calculated one from the Alexandria database", "space_group": "Imma", "cell": {"a": 5.949, "b": 6.095, "c": 11.905}, "sites": [["Pd", "4e", 0, 0.25, 0.1248], ["Ga", "4e", 0, 0.25, 0.6252], ["Al", "8f", 0.2391, 0, 0], ["Al", "8g", 0.25, 0.0125, 0.25]]}}, "notes_on_the_results": {"notes": ["The crystal's relaxation began in space group Imma with 12 atoms in the primitive cell, and ended within 0.03 Å of the higher symmetry of space group I4_1/amd.", "The relaxed crystal is itself among the listed phases, one from Alexandria.", "No moments survive from a start with parallel spins."]}, "run_times": {"relaxation_and_ground_state": ["The learned potential PET-MAD, first guess at the structure, which DFT may not use (12 atoms): 10 s on 4 vCPUs (AMD EPYC).", "r²SCAN single point, 4 runs (12 atoms): from 6 s (147 k-points, light settings) to 16 s (432 k-points) on 4 vCPUs (AMD EPYC), summing to 45 s.", "r²SCAN relaxation (12 atoms, 200 k-points, 7 steps): 11 s on 16 vCPUs (AMD EPYC).", "r²SCAN single point with band energies (12 atoms, 200 k-points, bands at 112 k-points): 9 s on 16 vCPUs (AMD EPYC).", "Together these used 9.0 vCPU-minutes."]}}